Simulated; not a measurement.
{"molecule": "1,4-C6H4F2", "what": "How 1,4-difluorobenzene ionises, takes up an electron and breaks into ions, in the gas", "formula": "C6H4F2", "smiles": "Fc1ccc(F)cc1", "about": "Each species is calculated as one molecule in vacuum, in its lowest form found. Molecules are chosen to fill series, and some have never been made.", "series": ["The ions of fluorobenzenes, in the gas", "Ions by the loss of F from fluorobenzenes, in the gas", "Ions by the loss of H from fluorobenzenes, in the gas"], "method": {"program": "PySCF 2.15.1, with density fitting. Our own code converges most of its orbitals, by direct minimisation, moves the atoms, and does some of its sums in a faster order.", "structures": "Relaxed in ωB97X-D3(BJ) and def2-TZVP (def2-SVP on C and H past 12 atoms), with core potentials beyond Kr, and with diffuse s and p functions for an anion. Differences of its forces gave the harmonic vibrations. Hirshfeld's charges and spins rest on spherical, spin-restricted Hartree–Fock atoms in their ground configurations, with fractional fillings.", "search": "A neutral's shapes, conformers and spins were searched with the learned potential OrbMol-v2, and then with DFT. Each ion was relaxed in its likely spins, first in def2-SVP, from the neutral's structure, from forms that the potential proposed and, with up to 8 atoms, from stretched and bent ones. It's the lowest form that any start reached, even if its bonds changed. Other isomers weren't searched for, and may lie lower.", "energies": "Differences of single points on those structures, with all electrons and scalar relativity (X2C), in x2c-TZVPPall with diffuse s, p and d functions (on H, x2c-TZVPall with a diffuse s). Each electronic state is the lowest found in ωB97X-D3(BJ), and the other methods start from it. Open shells are unrestricted, and so is a singlet where that was found to lower it. The main method is ωB97M-V, whose VV10 term is added after convergence, and B2GP-PLYP is a double hybrid. Each species has the spin that is lowest in ωB97M-V, unless all three other functionals put another lower. PBE0, and r²SCAN more so, tend to spread a hole or an extra electron too widely, which makes such ions too stable. An anion counts only if it holds its electron, in ωB97M-V and at its own structure, since the energy of one that doesn't depends on the basis.", "CCSD(T)": "On BHandHLYP's determinant of the same state, in x2c-QZVPPall with diffuse s to f functions (on H, x2c-TZVPPall with diffuse s and p). The empty orbitals are cut to the natural ones with fillings over about 10⁻⁴, and MP2 adds the rest. The valence is correlated, with the outer core of groups 1 to 12 and the filled d shell of groups 13 and 14. It isn't extrapolated to a complete basis.", "shared_terms": "Every method's value includes the same spin–orbit shift, from two-component X2C with Boettger's screening, in a split-valence basis, with 30% exact and 70% non-collinear Slater exchange, whose spin part is scaled where a transition metal's spin would otherwise change. In tests that scaling itself lowered a state by up to 0.14 eV (2% of an ionisation energy), and which states had it isn't recorded. The shift can also miss much of a degenerate level's lowering, which matters most in small radicals of heavy metals. Adiabatic values and thresholds are for 0 K, with the same unscaled zero-point energies. Vertical ones have none. An affinity is positive where the anion lies below the neutral."}, "checks_against_measurements": ["On 58 measured vertical ionisation energies of main-group molecules (all closed-shell, and mostly halides, hydrides and organics), ωB97M-V is off by a mean of 0.14 eV (1.3%), which passes the limit of 3% that was set beforehand, as do its trends. Its mean signed error is -0.7%, and its largest is 0.64 eV. Its differences between related molecules are 8% off, and 123 of the 123 that are clearly not zero have the right sign. The other methods' mean errors are PBE0-D3(BJ) 2.6% on 58, r²SCAN-D4 3.9% on 58, B2GP-PLYP-D3(BJ) 1.5% on 58, CCSD(T) 0.8% on 57.", "On 34 measured adiabatic ionisation energies of main-group molecules (mostly small hydrides, halides and alkyls, and none of Ga, In, Sn or Zn), ωB97M-V is off by a mean of 0.16 eV (1.6%), which passes the limit of 3% that was set beforehand, as do its trends. Its mean signed error is -1.5%, and its largest is 0.49 eV. Its differences between related molecules are 6% off, and 62 of the 63 that are clearly not zero have the right sign. The other methods' mean errors are PBE0-D3(BJ) 2.0% on 52, r²SCAN-D4 2.6% on 52, B2GP-PLYP-D3(BJ) 1.4% on 52, CCSD(T) 0.7% on 52. Cases that ωB97M-V was probably fitted to don't count for it.", "On 16 measured thresholds of dissociative ionisation (of halomethanes, three hydrides and three carbonyls), ωB97M-V is off by a mean of 0.25 eV (2.1%), which passes the limit of 3% that was set beforehand, as do its trends. Its mean signed error is -2.1%, and its largest is 0.86 eV. Its differences between related molecules are 8% off, and 20 of the 21 that are clearly not zero have the right sign. The other methods' mean errors are PBE0-D3(BJ) 0.8% on 16, r²SCAN-D4 2.1% on 16, B2GP-PLYP-D3(BJ) 4.0% on 16, CCSD(T) 1.0% on 14.", "Vertical affinities and the other thresholds have no check of their own."], "check_of_the_search": "120 of these molecules, of up to 25 atoms, were drawn at random and calculated again from other starts, with twice the search. Of 63 main-group ones, 59 kept their ionisation energies and adiabatic affinity within 0.05 eV (about 0.5% of an ionisation energy), and in 1 a value changed by over 0.2 eV or only one search found the ion. Of 57 with a transition metal, 54 kept their ionisation energies and adiabatic affinity within 0.05 eV (about 0.5% of an ionisation energy), and in none a value changed by over 0.2 eV or only one search found the ion.", "check_in_a_second_code": "Psi4 1.11 repeated ωB97M-V's single points for 56 small molecules drawn at random, from its own first guess and with no search for the electronic state. Of 99 adiabatic ionisation energies and affinities, 88 agree within 0.02 eV (about 0.2% of an ionisation energy, or 1% of an affinity), and 9 differ by over 0.1 eV. In 8 of those Psi4's total energies are the higher, as they would be if it stopped in a higher state. The median difference is 0.3 meV. ", "ionisation": {"vertical_ionisation_energy": {"eV": {"ωB97M-V": 9.24, "PBE0-D3(BJ)": 9.2, "r²SCAN-D4": 9.08, "B2GP-PLYP-D3(BJ)": 9.31, "CCSD(T)": 9.42}, "agreement": "They agree on its sign, and span 0.34 eV (4% of ωB97M-V's).", "of_which_eV": {"spin–orbit": 0.0}}, "adiabatic_ionisation_energy": {"eV": {"ωB97M-V": 8.94, "PBE0-D3(BJ)": 8.89, "r²SCAN-D4": 8.83, "B2GP-PLYP-D3(BJ)": 9.03, "CCSD(T)": 9.13}, "agreement": "They agree on its sign, and span 0.30 eV (3% of ωB97M-V's).", "of_which_eV": {"zero-point": 0.0, "spin–orbit": 0.0}}, "the_ion's_relaxation_from_the_neutral's_structure_in_ωB97M-V_eV": -0.3, "the_orbital_that_is_emptied_in_ωB97M-V": {"percent_on": {"C 2p": 81, "F 2p": 16}, "rms_radius_Å": 1.9, "without_that_electron_it_is_a": "doublet"}}, "attachment": {"notes": ["At the neutral's structure, 1,4-C6H4F2⁻ isn't bound in these calculations, so no vertical affinity is given.", "No form of 1,4-C6H4F2⁻ was found that holds its electron and lies less than 1 eV above 1,4-C6H4F2, in ωB97X-D3(BJ) and without zero-point energy."]}, "breaking": {"a_threshold_is": "The least energy that an electron has to bring, for two parts at rest in their lowest forms. An ion can appear later than that, since no barrier or rate of breaking is calculated, and attachment happens only at the molecule's resonances, which aren't calculated either. A negative threshold means that the step gives out energy. To break a bond into neutrals or an ion pair, an electron usually has to excite the molecule first, which can take several eV more than the energy given. Only the breaks that are listed were calculated, and another, such as one within a ligand or the loss of H2 or HX, may need less.", "breaks": [{"parts": [{"species": "C6H4F (SMILES Fc1cc[c]cc1)", "spins": {"C6H4F (SMILES Fc1cc[c]cc1)": "doublet", "C6H4F⁺ (from the SMILES Fc1cc[c]cc1)": "singlet", "C6H4F⁻ (from the SMILES Fc1cc[c]cc1)": "singlet"}, "in_ωB97M-V_eV": {"adiabatic ionisation energy": 8.42, "adiabatic electron affinity": 1.34}}, {"species": "F", "name": "fluorine atom", "spins": {"F": "doublet", "F⁺": "triplet", "F⁻": "singlet"}, "in_ωB97M-V_eV": {"adiabatic ionisation energy": 17.43, "adiabatic electron affinity": 3.34}}], "thresholds": [{"bond dissociation energy at 0 K": "1,4-C6H4F2 → C6H4F (SMILES Fc1cc[c]cc1) + F", "eV": {"ωB97M-V": 5.51, "PBE0-D3(BJ)": 5.36, "r²SCAN-D4": 5.3, "B2GP-PLYP-D3(BJ)": 5.4, "CCSD(T)": 5.39}, "agreement": "They agree on its sign, and span 0.21 eV (4% of ωB97M-V's).", "of_which_eV": {"zero-point": -0.13, "spin–orbit": 0.0}}, {"dissociative ionisation": "e⁻ + 1,4-C6H4F2 → C6H4F⁺ (from the SMILES Fc1cc[c]cc1) + F + 2 e⁻", "eV": {"ωB97M-V": 13.93, "PBE0-D3(BJ)": 13.95, "r²SCAN-D4": 13.9, "B2GP-PLYP-D3(BJ)": 13.92, "CCSD(T)": 13.99}, "agreement": "They agree on its sign, and span 0.09 eV (1% of ωB97M-V's).", "of_which_eV": {"zero-point": -0.19, "spin–orbit": 0.0}, "dissociation_energy_of_1,4-C6H4F2⁺_into_these_in_ωB97M-V_eV": 4.99}, {"dissociative ionisation": "e⁻ + 1,4-C6H4F2 → C6H4F (SMILES Fc1cc[c]cc1) + F⁺ + 2 e⁻", "eV": {"ωB97M-V": 22.93, "PBE0-D3(BJ)": 22.79, "r²SCAN-D4": 22.82, "B2GP-PLYP-D3(BJ)": 22.76, "CCSD(T)": 22.72}, "agreement": "They agree on its sign, and span 0.21 eV (1% of ωB97M-V's).", "of_which_eV": {"zero-point": -0.13, "spin–orbit": 0.0}, "dissociation_energy_of_1,4-C6H4F2⁺_into_these_in_ωB97M-V_eV": 14.0}, {"dissociative attachment": "e⁻ + 1,4-C6H4F2 → C6H4F⁻ (from the SMILES Fc1cc[c]cc1) + F", "eV": {"ωB97M-V": 4.17, "PBE0-D3(BJ)": 4.23, "r²SCAN-D4": 4.23, "B2GP-PLYP-D3(BJ)": 4.11, "CCSD(T)": 4.05}, "agreement": "They agree on its sign, and span 0.18 eV (4% of ωB97M-V's).", "of_which_eV": {"zero-point": -0.18, "spin–orbit": 0.0}}, {"dissociative attachment": "e⁻ + 1,4-C6H4F2 → C6H4F (SMILES Fc1cc[c]cc1) + F⁻", "eV": {"ωB97M-V": 2.17, "PBE0-D3(BJ)": 2.14, "r²SCAN-D4": 2.01, "B2GP-PLYP-D3(BJ)": 2.04, "CCSD(T)": 2.05}, "agreement": "They agree on its sign, and span 0.16 eV (7% of ωB97M-V's).", "of_which_eV": {"zero-point": -0.13, "spin–orbit": 0.0}}, {"ion pair": "e⁻ + 1,4-C6H4F2 → C6H4F⁺ (from the SMILES Fc1cc[c]cc1) + F⁻ + e⁻", "eV": {"ωB97M-V": 10.59, "PBE0-D3(BJ)": 10.73, "r²SCAN-D4": 10.61, "B2GP-PLYP-D3(BJ)": 10.57, "CCSD(T)": 10.65}, "agreement": "They agree on its sign, and span 0.16 eV (2% of ωB97M-V's).", "of_which_eV": {"zero-point": -0.19, "spin–orbit": 0.0}}]}, {"parts": [{"species": "C6H3F2 (SMILES Fc1[c]cc(F)cc1)", "spins": {"C6H3F2 (SMILES Fc1[c]cc(F)cc1)": "doublet", "C6H3F2⁺ (from the SMILES Fc1[c]cc(F)cc1)": "triplet", "C6H3F2⁻ (from the SMILES Fc1[c]cc(F)cc1)": "singlet"}, "in_ωB97M-V_eV": {"adiabatic ionisation energy": 9.08, "adiabatic electron affinity": 2.05}}, {"species": "H", "name": "hydrogen atom", "spins": {"H": "doublet", "H⁺": "singlet", "H⁻": "singlet"}, "in_ωB97M-V_eV": {"adiabatic ionisation energy": 13.45, "adiabatic electron affinity": 0.76}}], "thresholds": [{"bond dissociation energy at 0 K": "1,4-C6H4F2 → C6H3F2 (SMILES Fc1[c]cc(F)cc1) + H", "eV": {"ωB97M-V": 4.96, "PBE0-D3(BJ)": 4.78, "r²SCAN-D4": 4.69, "B2GP-PLYP-D3(BJ)": 4.91, "CCSD(T)": 4.93}, "agreement": "They agree on its sign, and span 0.27 eV (5% of ωB97M-V's).", "of_which_eV": {"zero-point": -0.35, "spin–orbit": 0.0}}, {"dissociative ionisation": "e⁻ + 1,4-C6H4F2 → C6H3F2⁺ (from the SMILES Fc1[c]cc(F)cc1) + H + 2 e⁻", "eV": {"ωB97M-V": 14.04, "PBE0-D3(BJ)": 13.83, "r²SCAN-D4": 13.67, "B2GP-PLYP-D3(BJ)": 14.06, "CCSD(T)": 14.2}, "agreement": "They agree on its sign, and span 0.53 eV (4% of ωB97M-V's).", "of_which_eV": {"zero-point": -0.36, "spin–orbit": 0.0}, "dissociation_energy_of_1,4-C6H4F2⁺_into_these_in_ωB97M-V_eV": 5.1}, {"dissociative ionisation": "e⁻ + 1,4-C6H4F2 → C6H3F2 (SMILES Fc1[c]cc(F)cc1) + H⁺ + 2 e⁻", "eV": {"ωB97M-V": 18.41, "PBE0-D3(BJ)": 18.41, "r²SCAN-D4": 18.29, "B2GP-PLYP-D3(BJ)": 18.49, "CCSD(T)": 18.53}, "agreement": "They agree on its sign, and span 0.24 eV (1% of ωB97M-V's).", "of_which_eV": {"zero-point": -0.35, "spin–orbit": 0.0}, "dissociation_energy_of_1,4-C6H4F2⁺_into_these_in_ωB97M-V_eV": 9.47}, {"dissociative attachment": "e⁻ + 1,4-C6H4F2 → C6H3F2⁻ (from the SMILES Fc1[c]cc(F)cc1) + H", "eV": {"ωB97M-V": 2.9, "PBE0-D3(BJ)": 2.96, "r²SCAN-D4": 2.91, "B2GP-PLYP-D3(BJ)": 2.91, "CCSD(T)": 2.9}, "agreement": "They agree on its sign, and span 0.06 eV (2% of ωB97M-V's).", "of_which_eV": {"zero-point": -0.4, "spin–orbit": 0.0}}, {"dissociative attachment": "e⁻ + 1,4-C6H4F2 → C6H3F2 (SMILES Fc1[c]cc(F)cc1) + H⁻", "eV": {"ωB97M-V": 4.19, "PBE0-D3(BJ)": 4.19, "r²SCAN-D4": 4.01, "B2GP-PLYP-D3(BJ)": 4.4, "CCSD(T)": 4.21}, "agreement": "They agree on its sign, and span 0.39 eV (9% of ωB97M-V's).", "of_which_eV": {"zero-point": -0.35, "spin–orbit": 0.0}}, {"ion pair": "e⁻ + 1,4-C6H4F2 → C6H3F2⁺ (from the SMILES Fc1[c]cc(F)cc1) + H⁻ + e⁻", "eV": {"ωB97M-V": 13.28, "PBE0-D3(BJ)": 13.25, "r²SCAN-D4": 12.99, "B2GP-PLYP-D3(BJ)": 13.56, "CCSD(T)": 13.48}, "agreement": "They agree on its sign, and span 0.57 eV (4% of ωB97M-V's).", "of_which_eV": {"zero-point": -0.36, "spin–orbit": 0.0}}]}], "notes": ["In ωB97M-V the lowest dissociative ionisation here is e⁻ + 1,4-C6H4F2 → C6H4F⁺ (from the SMILES Fc1cc[c]cc1) + F + 2 e⁻, at 13.93 eV. Another is lower in PBE0-D3(BJ) and r²SCAN-D4.", "In ωB97M-V the lowest dissociative attachment here is e⁻ + 1,4-C6H4F2 → C6H4F (SMILES Fc1cc[c]cc1) + F⁻, at 2.17 eV. It's the lowest in the other methods too."]}, "structures": [{"species": "1,4-C6H4F2", "spin": "singlet", "starts_relaxed": {"by the learned potential": 16, "by DFT": 1}, "in_ωB97X-D3(BJ)": {"parts": [{"part": "F", "count": 2, "distances_Å": {"C–F": 1.349}, "Hirshfeld_charge_e": -0.07}, {"part": "C", "count": 1, "Hirshfeld_charge_e": 0.05}, {"part": "CH", "count": 3, "distances_Å": {"C–C": 1.383, "C–H": 1.083}, "Hirshfeld_charge_e": 0.01}, {"part": "C", "count": 1, "distances_Å": {"C–C": 1.383}, "Hirshfeld_charge_e": 0.05}, {"part": "CH", "count": 1, "distances_Å": {"C–C": [1.383, 1.389], "C–H": 1.083}, "Hirshfeld_charge_e": 0.01}], "zero_point_energy_eV": 2.312, "atoms_Å": "F 0.000 0.000 0.000; C -1.196 -0.623 0.033; C -2.344 0.142 0.137; C -3.576 -0.499 0.172; C -3.613 -1.880 0.100; F -4.809 -2.503 0.133; C -2.465 -2.644 -0.005; C -1.233 -2.003 -0.038; H -2.268 1.221 0.190; H -4.500 0.060 0.253; H -2.540 -3.723 -0.059; H -0.308 -2.563 -0.117"}}, {"species": "1,4-C6H4F2⁺", "spin": "doublet", "⟨S²⟩_in_ωB97M-V": 0.76, "starts_relaxed": {"by the learned potential": 20, "by DFT": 2}, "in_ωB97X-D3(BJ)": {"parts": [{"part": "F", "count": 2, "distances_Å": {"C–F": 1.296}, "Hirshfeld_charge_e": 0.04, "Hirshfeld_spin": 0.1}, {"part": "C", "count": 1, "Hirshfeld_charge_e": 0.19, "Hirshfeld_spin": 0.27}, {"part": "CH", "count": 2, "distances_Å": {"C–C": 1.421, "C–H": 1.084}, "Hirshfeld_charge_e": 0.13, "Hirshfeld_spin": 0.07}, {"part": "CH", "count": 1, "distances_Å": {"C–C": 1.359, "C–H": 1.084}, "Hirshfeld_charge_e": 0.13, "Hirshfeld_spin": 0.07}, {"part": "C", "count": 1, "distances_Å": {"C–C": 1.421}, "Hirshfeld_charge_e": 0.19, "Hirshfeld_spin": 0.27}, {"part": "CH", "count": 1, "distances_Å": {"C–C": [1.359, 1.421], "C–H": 1.084}, "Hirshfeld_charge_e": 0.13, "Hirshfeld_spin": 0.07}], "zero_point_energy_eV": 2.31, "atoms_Å": "F 0.000 0.000 0.000; C 0.045 1.292 -0.093; C -1.185 2.004 -0.138; C -1.138 3.359 -0.237; C 0.137 3.983 -0.290; F 0.182 5.275 -0.385; C 1.367 3.272 -0.246; C 1.320 1.917 -0.147; H -2.115 1.450 -0.093; H -2.028 3.975 -0.276; H 2.297 3.825 -0.293; H 2.210 1.300 -0.107"}}], "run_times": ["search over shapes, conformers and spins, with the learned potential OrbMol-v2, 3 runs (11 to 12 atoms): 25 s each on 4 vCPUs (AMD EPYC).", "ωB97X-D3(BJ) relaxations of a neutral species, with its vibrations, and its single points in four functionals and with spin–orbit coupling, and its ions at that structure, its Hartree–Fock orbitals and its dipole in small fields, in PySCF, 3 runs (11 to 12 atoms): 575 to 1,294 s each on 8 vCPUs (AMD EPYC).", "CCSD(T) in a quadruple-zeta basis, in PySCF, 15 runs (11 to 12 atoms): 157 to 2,102 s each on 16 vCPUs (AMD EPYC, Intel Xeon).", "search over the ions' shapes, conformers and spins, with the learned potential OrbMol-v2, 3 runs (11 to 12 atoms): 36 to 91 s each on 4 vCPUs (AMD EPYC).", "ωB97X-D3(BJ) relaxations of a cation, with its vibrations, and its single points in four functionals and with spin–orbit coupling, in PySCF, 3 runs (11 to 12 atoms): 525 to 918 s each on 8 vCPUs (AMD EPYC).", "ωB97X-D3(BJ) relaxations of an anion, in PySCF (12 atoms): 198 s on 8 vCPUs (AMD EPYC).", "ωB97X-D3(BJ) relaxations of an anion, with its vibrations, and its single points in four functionals and with spin–orbit coupling, in PySCF, 2 runs (11 atoms): 492 to 771 s each on 8 vCPUs (AMD EPYC, Intel Xeon).", "ωB97X-D3(BJ) relaxations of a neutral species, with its vibrations, and its single points in four functionals and with spin–orbit coupling, and its ions at that structure, its Hartree–Fock orbitals and its dipole in small fields, in PySCF, 2 runs (1 atoms): 6 to 14 s each on 4 vCPUs (AMD EPYC).", "CCSD(T) in a quadruple-zeta basis, in PySCF, 6 runs (1 atoms): 4 to 8 s each on 4 vCPUs (AMD EPYC).", "ωB97X-D3(BJ) relaxations of a cation, with its vibrations, and its single points in four functionals and with spin–orbit coupling, in PySCF, 2 runs (1 atoms): 4 to 10 s each on 4 vCPUs (AMD EPYC).", "ωB97X-D3(BJ) relaxations of an anion, with its vibrations, and its single points in four functionals and with spin–orbit coupling, in PySCF, 2 runs (1 atoms): 4 to 13 s each on 4 vCPUs (AMD EPYC)."]}